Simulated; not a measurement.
{"what": "the C 1s, Ti 2p and O 1s XPS lines at a defect", "defect": "C in place of N", "place": "in the electrode's outer plane at interface 1", "stack": "monoclinic ZrO₂(010) between TiN(001) electrodes with 5.5 more O per nm²", "series": ["XPS lines: The electrode's outermost N site at interface 1, in a stack of monoclinic ZrO₂(010) between TiN(001) electrodes with 5.5 more O per nm², by what takes it"], "model": "The clean cell has 300 atoms and an area of 108 Å², with sides of 10.7 and 10.8 Å. It repeats the electrode and the oxide with no vacuum, so it's a shorted capacitor with two interfaces, whose outer planes of metal are 22.0 Å apart. The electrode is 5 atomic planes of rock-salt TiN(001). It's strained by +3.3% and −2.3% in the plane, to fit the oxide, which has r²SCAN's lattice. The oxide has 6 O atoms beyond its formula for each interface. From interface 1 to 2, its planes of 8 cations have 14, 16, 16, 16, 16, 16, 16 and 14 O atoms before, between and after them. The learned potential PET-MAD annealed its faces from 2200 K, with springs that kept the electrode whole and the layers from mixing. r²SCAN took the lowest of 3 such stacks, tried 14 local disturbances on it (none of the last round lowered it by over 0.06 eV), and relaxed its atoms and period. It is one model, and a real interface has many structures.", "method": "XPS binding energies by ΔSCF in VASP 6.6.1, with plane waves to 420 eV and PAW potentials, in the meta-GGA r²SCAN, the meta-GGA LAK and the GGA PBEsol, each self-consistent. A binding energy is the total energy with one core electron taken from one atom, less the ground state's, with the atoms held. The valence electrons relax about the hole. The hole is spherical and has no spin, and the other core electrons are frozen, so there are no multiplets, spin–orbit splittings, satellites or widths. The structures were relaxed beforehand in our DFT code's r²SCAN. The runs have the one k-point (¼, ¼, 0), 0.2 eV of Gaussian smearing and no spin. The electron goes to the Fermi level, so the cell stays neutral. The hole's periodic images are removed by this study's own model of a Gaussian charge between grounded plates, with the oxide's calculated optical permittivity. The metal's electrons screen the hole, partly on its own atom, whose gain is counted in the bands within about 1 eV of the Fermi level. Holes are made only in the metal and within about 5.5 Å of it, since in so small a cell a further one and its images can pull the oxide's conduction band down to the Fermi level. The defect has the lowest form that a search found near its site, from starts that were built by rule or proposed by learned potentials. It's named as it was built, and its bonds show what it became. Only a few of the added and near atoms have a hole. Most near ones were picked for a bond to an added atom or for the largest change of their potential in our DFT code, so they aren't typical. The Fermi level sets its charge. Its own images are removed by that model too, with the static permittivity and a charge that is fitted to the far atoms' levels. The PAW files are C, N, O, Ti_sv and Zr_sv. Where mixing didn't settle, a run went on by direct minimisation, and any error from FEXCP is that first try's.", "known_errors": "Against measurements, this study's HSE06 values (r²SCAN's at metals) were off on average by 0.32 eV (28.4%) in 55 shifts of atoms at interfaces or defects (with the right sign in 50 of the 51 of 0.3 eV or more), 0.33 eV (12.1%) in 16 shifts between layers (with the right sign in 16 of the 16 of 0.3 eV or more) and 0.42 eV (42% of a typical shift of 1 eV) in 38 lines counted from another element's or from a metal's Fermi level. Our marks are 25% with nine right signs in ten for each of the first two groups, and 0.5 eV for the third. By those, the first misses. Without GeO₂'s values, whose miss led us to change Ge's PAW file, the first group was 0.29 eV (26.6%) off, and the first misses. 49 more measured values have no calculated one. A measured peak's assignment to a bonding is itself often inferred, and some were measured on another shell, as Ga's and Ge's 3d. Of the shifts in the first two groups, O's 12 were 0.50 eV (32.1%) off. As a test of the frozen core, HSE06's shifts between gas molecules were set against all-electron ΔSCF in PySCF: C 1s was, on average over 6 shifts, 0.09 eV (2%) off, mostly too large; Ti 2p was, in one shift, 0.29 eV (7%) too large; O 1s was, on average over 15 shifts, 0.02 eV (1%) off. The oxide's binding energies include this model's interface dipole, and are probably too high: against 18 measurements, such stacks' barriers for electrons in our DFT code's HSE06 were 0.8 eV off on average (25%) with oxidised interfaces and 1.3 eV (42%) with stoichiometric ones, mostly too low. In r²SCAN, in two stacks on Ru, a 4 × 4 mesh of k-points lowered the metal's line by 0.12 to 0.13 eV, which can be most of a metal atom's shift, and six of the oxide's by up to 0.06 eV (6% of a shift of 1 eV). In four stacks, twice the area moved eight of the oxide's lines by −0.07 to +0.12 eV. It raised most those whose hole draws part of an electron into the oxide, as happens where the barrier is low. ", "conventions": "A shift is positive where the binding energy is higher, and counts from a layer's mean line in the clean stack: Ti 2p from that of the electrode and O 1s from that of the monoclinic ZrO₂(010). A mean line is that of the layer's regular inner atoms, with their mean initial state and the mean screening of up to three of them. In the oxide they are those 3 to 5.5 Å from the metal, which screens them more than it would a thick film, and so unevenly that this zero is uncertain by a few tenths of an eV. A shift's initial-state part is that of the core's Kohn–Sham level in the ground state, and its final-state part is the rest, which comes from how the hole is screened. Each binding energy is calculated as a difference from the same line in a gas, and put on an absolute scale by the measured C 1s at 290.91 eV in CH₄ (as given in Huang, J. Chem. Theory Comput., 20, 7990, 2024), Ti 2p₃/₂ at 465.4 eV in TiCl₄ (as given in Kahk, Faraday Discuss., 236, 364, 2022) and O 1s at 539.9 eV in H₂O (as given in Huang, J. Chem. Theory Comput., 20, 7990, 2024). A shift uses no measured value. Bader charges are our DFT code's, in r²SCAN, without the hole. Atoms keep their numbers in the clean stack. A depth counts from the plane that divides two layers, which an interface's own atoms can lie on either side of. Added atoms follow the last. A change is an atom's binding energy with the defect, less its own in the clean stack. Places in Å count from the defect's centre, with z across the layers.", "mean_lines_of_the_clean_stack": [{"line": "Ti 2p", "layer": "electrode", "inner_atoms": 12, "of_which_a_hole_counts_in_the_mean": 1, "shift_eV": "the zero", "Ti 2p₃/₂ binding energy from the Fermi level, eV": {"r²SCAN": 455.04, "LAK": 454.92, "PBEsol": 455.49}, "standard_deviation_of_their_initial_state_shifts_in_PBEsol_eV": 0.02}, {"line": "O 1s", "layer": "monoclinic ZrO₂(010)", "inner_atoms": 32, "of_which_a_hole_counts_in_the_mean": 3, "shift_eV": "the zero", "O 1s binding energy from the Fermi level, eV": {"r²SCAN": 530.52, "LAK": 530.48, "PBEsol": 530.59}, "standard_deviation_of_their_initial_state_shifts_in_PBEsol_eV": 0.24, "part of the line that is screening by the other layers, in the continuum model, eV": -0.26}], "the_same_atoms_in_the_clean_stack": [{"atom": "Ti103", "place": "0.4 Å outside the electrode's outer plane at interface 1", "bonds_angstrom": {"O292": 1.897, "N99": 2.008, "N100": 2.04, "O294": 2.046, "N97": 2.488, "N109": 2.494, "N73": 2.635}, "bader_charge": 2.1, "Ti 2p shift, eV": {"r²SCAN": 1.42, "LAK": 1.48, "PBEsol": 1.23}, "parts_of_PBEsol's_shift_eV": {"initial_state": 1.05, "final_state": 0.18}, "Ti 2p₃/₂ binding energy from the Fermi level, eV": {"r²SCAN": 456.47, "LAK": 456.4, "PBEsol": 456.72}}, {"atom": "O292", "place": "2.1 Å into the monoclinic ZrO₂(010) from the electrode's outer plane at interface 1", "bonds_angstrom": {"Ti103": 1.897, "Zr131": 2.031, "Zr133": 2.301}, "bond_angles_degrees": [101, 109, 148], "bader_charge": -1.22, "O 1s shift, eV": {"r²SCAN": -0.53, "LAK": -0.52, "PBEsol": -0.49}, "parts_of_PBEsol's_shift_eV": {"initial_state": -0.07, "final_state": -0.42}, "O 1s binding energy from the Fermi level, eV": {"r²SCAN": 529.99, "LAK": 529.96, "PBEsol": 530.11}, "its_gain_of_electrons_with_the_hole_in_r²SCAN": 0.0}], "with_the_defect": [{"place": "in the electrode's outer plane at interface 1", "new_bonds_angstrom": {"Ti85–C301": 2.09, "Ti103–C301": 2.08, "Ti104–C301": 2.17, "Ti111–C301": 2.12, "Ti112–C301": 2.14}, "atoms_with_a_hole": [{"atom": "C301", "which": "added", "place": "in the electrode's outer plane at interface 1", "bonds_angstrom": {"Ti103": 2.08, "Ti85": 2.095, "Ti111": 2.122, "Ti112": 2.142, "Ti104": 2.166}, "bader_charge": -1.71, "C 1s binding energy from the Fermi level, eV": {"r²SCAN": 281.78, "LAK": 281.7, "PBEsol": 282.16}}, {"atom": "Ti103", "which": "bonded to the added C", "place": "0.4 Å outside the electrode's outer plane at interface 1", "bonds_angstrom": {"O292": 1.922, "N99": 2.013, "O294": 2.062, "C301": 2.08, "N109": 2.455, "N97": 2.505, "N73": 2.639}, "bader_charge": 2.04, "Ti 2p shift, eV": {"r²SCAN": 1.22, "LAK": 1.3, "PBEsol": 1.02}, "parts_of_PBEsol's_shift_eV": {"initial_state": 0.7, "final_state": 0.32}, "Ti 2p₃/₂ binding energy from the Fermi level, eV": {"r²SCAN": 456.26, "LAK": 456.21, "PBEsol": 456.5}, "change_eV": {"r²SCAN": -0.2, "LAK": -0.18, "PBEsol": -0.22}, "parts_of_PBEsol's_change_eV": {"initial_state": -0.35, "final_state": 0.13}}, {"atom": "O292", "which": "2.8 Å from the defect's centre", "place": "2.1 Å into the monoclinic ZrO₂(010) from the electrode's outer plane at interface 1", "bonds_angstrom": {"Ti103": 1.922, "Zr131": 2.019, "Zr133": 2.268}, "bond_angles_degrees": [101, 110, 148], "bader_charge": -1.23, "O 1s shift, eV": {"r²SCAN": -0.6, "LAK": -0.59, "PBEsol": -0.55}, "parts_of_PBEsol's_shift_eV": {"initial_state": -0.18, "final_state": -0.37}, "O 1s binding energy from the Fermi level, eV": {"r²SCAN": 529.92, "LAK": 529.9, "PBEsol": 530.04}, "its_gain_of_electrons_with_the_hole_in_r²SCAN": 0.0, "change_eV": {"r²SCAN": -0.06, "LAK": -0.07, "PBEsol": -0.06}, "parts_of_PBEsol's_change_eV": {"initial_state": -0.11, "final_state": 0.05}}], "near_atoms_angstrom": {"C301": [0.0, 0.0, 0.0], "Ti103": [0.45, 1.97, 0.51], "Ti85": [-0.04, 0.05, -2.09], "Ti111": [2.05, -0.53, 0.09], "Ti112": [-0.39, -2.1, 0.18], "Ti104": [-2.09, 0.48, 0.28], "O121": [-1.78, 0.92, 2.02], "O292": [1.09, 1.39, 2.23], "N99": [2.35, 1.68, -0.09], "N101": [-2.38, -1.7, -0.13], "N79": [2.05, -0.44, -2.08], "N74": [-2.1, 0.45, -2.08], "N80": [-0.33, -2.12, -2.1], "N73": [0.29, 2.13, -2.12], "O290": [-0.4, -2.27, 2.01], "N107": [1.72, -2.59, -0.09], "O125": [2.29, -1.0, 1.97]}, "PBEsol's initial-state changes of the near atoms' lines, with no hole, eV": {"Ti103 2p": -0.35, "Ti85 2p": -0.12, "Ti111 2p": -0.26, "Ti112 2p": -0.23, "Ti104 2p": -0.19, "O121 1s": -0.05, "O292 1s": -0.11, "N99 1s": -0.06, "N101 1s": -0.03, "N79 1s": -0.03, "N74 1s": -0.03, "N80 1s": -0.02, "N73 1s": -0.01, "O290 1s": -0.08, "N107 1s": -0.04, "O125 1s": -0.08}}], "agreement_of_the_functionals_on_the_changes": {"margin": 0.1, "all methods": {"on_each_atom's_sign": {"agree": 1, "disagree": 0, "too_close_to_tell": 1}, "on_each_pair's_order": {"agree": 1, "disagree": 0}}, "LAK against r²SCAN": {"on_each_atom's_sign": {"agree": 1, "disagree": 0, "too_close_to_tell": 1}, "on_each_pair's_order": {"agree": 1, "disagree": 0}, "mean_difference": 0.005, "mean_absolute_difference_as_percent_of_the_mean_size": 11.5, "mean_absolute_difference_in_changes_between_atoms_as_percent_of_their_mean_size": 21.4}, "PBEsol against r²SCAN": {"on_each_atom's_sign": {"agree": 1, "disagree": 0, "too_close_to_tell": 1}, "on_each_pair's_order": {"agree": 1, "disagree": 0}, "mean_difference": -0.01, "mean_absolute_difference_as_percent_of_the_mean_size": 7.7, "mean_absolute_difference_in_changes_between_atoms_as_percent_of_their_mean_size": 14.3}}, "median minutes for one hole on 32 CPUs, with each functional starting from the last one's orbitals": {"PBEsol": 14.7, "r²SCAN": 9.9, "LAK": 8.8}, "run_times": ["single points of the ground state in VASP, in PBEsol, then r²SCAN, then LAK, 2 runs (300 atoms): 2,150 to 2,363 s each on 32 vCPUs (AMD EPYC, Intel Xeon).", "single points with a core hole in VASP, in PBEsol, then r²SCAN, then LAK, 9 runs (300 atoms): 1,222 to 2,770 s each on 32 vCPUs (AMD EPYC, Intel Xeon)."]}